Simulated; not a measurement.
{"formula": "C38H30CuN4O4", "space_group": "P-1", "property": "electric field gradients and quadrupole couplings", "method": {"name": "r²SCAN+rVV10", "program": "dft", "known_error": "In our tests on 74 crystals, none a known magnet or with a U, 83 quadrupole couplings lay typically 10% from the measured ones, but small ones can be far off, and in four salts with nearly degenerate d orbitals Fe's Mössbauer splittings were mostly 1.6 to 3 times too large."}, "notes": ["The gradients are for atoms at rest. Vzz is the tensor's principal value of largest size. A coupling is the size of eQVzz/h, for the isotope's tabulated quadrupole moment Q (Stone, IAEA, INDC(NDS)-0833, 2021). A site's number counts its element's sites in the structure's order.", "The gradients are those of the magnetic state, whose order, uneven filling of the orbitals or slight distortion can give a site a gradient or an asymmetry that the structure's symmetry forbids. Where it makes a site's atoms differ, the largest is given. An NQR line leaves out the hyperfine field of that order, which would split it.", "Our tests had no ²H, and no ¹⁴N in a molecule. Where water or a CH₃, NH₃ or NH₄ group turns, a measured coupling is an average, and can be far smaller.", "The remaining notes are on the crystal's structure and ground state.", "r²SCAN binds monovalent Cu in oxides too weakly against divalent Cu and the metal, by about 0.1 eV for each Cu atom in our test against measurement. So it makes Cu₂O unstable against CuO and Cu, though the real one is stable.", "Without a U, the gap in r²SCAN+rVV10 of a compound with moments on an open d shell can be several times too narrow.", "r²SCAN+rVV10 can choose the wrong magnetic order, or give one to a crystal that really has none."], "caution": "Some of these results are doubtful; see the notes after them.", "structure": {"cell": {"a": 8.482, "b": 8.332, "c": 10.904, "alpha": 94.91, "beta": 68.8, "gamma": 83.28}, "sites": [["N", "2i", 0.1325, 0.0924, 0.0969], ["N", "2i", 0.3209, 0.7529, 0.8654], ["H", "2i", -0.0177, 0.6177, 0.6196], ["H", "2i", -0.0179, 0.3997, 0.1481], ["H", "2i", 0.1061, 0.6304, 0.0428], ["H", "2i", 0.1987, 0.3715, 0.5061], ["H", "2i", 0.2505, 0.0843, 0.2293], ["H", "2i", 0.2749, 0.2762, 0.6895], ["H", "2i", 0.2371, 0.6896, 0.6604], ["H", "2i", 0.3105, 0.4673, 0.2082], ["H", "2i", 0.3544, 0.963, 0.3335], ["H", "2i", 0.3054, 0.9555, 0.8038], ["H", "2i", 0.3599, 0.3098, 0.2943], ["H", "2i", 0.3896, 0.5123, 0.3335], ["H", "2i", 0.4197, 0.8625, 0.5148], ["H", "2i", 0.4171, 0.6876, 0.1671], ["H", "2i", 0.4594, 0.0847, 0.9391], ["Cu", "1a", 0, 0, 0], ["C", "2i", 0.023, 0.7489, 0.4524], ["C", "2i", 0.0667, 0.14, 0.7557], ["C", "2i", 0.0649, 0.6926, 0.5568], ["C", "2i", 0.0779, 0.9084, 0.2641], ["C", "2i", 0.1223, 0.2941, 0.5703], ["C", "2i", 0.1144, 0.3821, 0.0794], ["C", "2i", 0.126, 0.8501, 0.3688], ["C", "2i", 0.165, 0.2426, 0.6707], ["C", "2i", 0.1606, 0.0309, 0.1941], ["C", "2i", 0.1836, 0.511, 0.0194], ["C", "2i", 0.2062, 0.7317, 0.5792], ["C", "2i", 0.2123, 0.227, 0.0486], ["C", "2i", 0.2701, 0.8881, 0.3946], ["C", "2i", 0.3088, 0.8304, 0.497], ["C", "2i", 0.3512, 0.4877, 0.9247], ["C", "2i", 0.383, 0.2049, 0.9628], ["C", "2i", 0.399, 0.4191, 0.2528], ["C", "2i", 0.4215, 0.6169, 0.8472], ["C", "2i", 0.4509, 0.3338, 0.9014], ["O", "2i", 0.1202, 0.094, 0.847], ["O", "2i", 0.3997, 0.8645, 0.7846]], "relaxed_in": "r²SCAN+rVV10", "starting_structure": "a measured one from the Crystallography Open Database"}, "values": {"sites": {"N1": {"Vzz_1e21_V_per_m2": 3.76, "asymmetry": 0.99, "isotope": "14N", "quadrupole_coupling_size_MHz": 1.86, "highest_NQR_line_MHz": 1.85}, "N2": {"Vzz_1e21_V_per_m2": -10.7, "asymmetry": 0.81, "isotope": "14N", "quadrupole_coupling_size_MHz": 5.27, "highest_NQR_line_MHz": 5.02}, "H1": {"Vzz_1e21_V_per_m2": 2.84, "asymmetry": 0.06, "isotope": "2H", "quadrupole_coupling_size_MHz": 0.196, "highest_NQR_line_MHz": 0.15}, "H2": {"Vzz_1e21_V_per_m2": 2.88, "asymmetry": 0.06, "isotope": "2H", "quadrupole_coupling_size_MHz": 0.199, "highest_NQR_line_MHz": 0.152}, "H3": {"Vzz_1e21_V_per_m2": 2.88, "asymmetry": 0.04, "isotope": "2H", "quadrupole_coupling_size_MHz": 0.199, "highest_NQR_line_MHz": 0.151}, "H4": {"Vzz_1e21_V_per_m2": 2.86, "asymmetry": 0.05, "isotope": "2H", "quadrupole_coupling_size_MHz": 0.197, "highest_NQR_line_MHz": 0.151}, "H5": {"Vzz_1e21_V_per_m2": 2.68, "asymmetry": 0.07, "isotope": "2H", "quadrupole_coupling_size_MHz": 0.185, "highest_NQR_line_MHz": 0.142}, "H6": {"Vzz_1e21_V_per_m2": 2.86, "asymmetry": 0.06, "isotope": "2H", "quadrupole_coupling_size_MHz": 0.198, "highest_NQR_line_MHz": 0.151}, "H7": {"Vzz_1e21_V_per_m2": 2.87, "asymmetry": 0.07, "isotope": "2H", "quadrupole_coupling_size_MHz": 0.199, "highest_NQR_line_MHz": 0.152}, "H8": {"Vzz_1e21_V_per_m2": 2.77, "asymmetry": 0.03, "isotope": "2H", "quadrupole_coupling_size_MHz": 0.191, "highest_NQR_line_MHz": 0.145}, "H9": {"Vzz_1e21_V_per_m2": 2.85, "asymmetry": 0.09, "isotope": "2H", "quadrupole_coupling_size_MHz": 0.197, "highest_NQR_line_MHz": 0.152}, "H10": {"Vzz_1e21_V_per_m2": 3.19, "asymmetry": 0.2, "isotope": "2H", "quadrupole_coupling_size_MHz": 0.22, "highest_NQR_line_MHz": 0.176}, "H11": {"Vzz_1e21_V_per_m2": 2.88, "asymmetry": 0.03, "isotope": "2H", "quadrupole_coupling_size_MHz": 0.199, "highest_NQR_line_MHz": 0.15}, "H12": {"Vzz_1e21_V_per_m2": 2.73, "asymmetry": 0.03, "isotope": "2H", "quadrupole_coupling_size_MHz": 0.189, "highest_NQR_line_MHz": 0.143}, "H13": {"Vzz_1e21_V_per_m2": 2.87, "asymmetry": 0.05, "isotope": "2H", "quadrupole_coupling_size_MHz": 0.198, "highest_NQR_line_MHz": 0.151}, "H14": {"Vzz_1e21_V_per_m2": 2.89, "asymmetry": 0.08, "isotope": "2H", "quadrupole_coupling_size_MHz": 0.199, "highest_NQR_line_MHz": 0.153}, "H15": {"Vzz_1e21_V_per_m2": 2.89, "asymmetry": 0.08, "isotope": "2H", "quadrupole_coupling_size_MHz": 0.2, "highest_NQR_line_MHz": 0.154}, "Cu": {"Vzz_1e21_V_per_m2": 4.23, "asymmetry": 0.82, "Vzz_axis": "at 32° to its shortest bond (to O)", "isotope": "63Cu", "quadrupole_coupling_size_MHz": 22.5, "highest_NQR_line_MHz": 12.4}, "C1": {"Vzz_1e21_V_per_m2": 2.4, "asymmetry": 0.14}, "C2": {"Vzz_1e21_V_per_m2": -3.22, "asymmetry": 0.84}, "C3": {"Vzz_1e21_V_per_m2": 2.88, "asymmetry": 0.31}, "C4": {"Vzz_1e21_V_per_m2": 0.6, "asymmetry": 0.77}, "C5": {"Vzz_1e21_V_per_m2": 3.53, "asymmetry": 0.25}, "C6": {"Vzz_1e21_V_per_m2": 2.47, "asymmetry": 0.21}, "C7": {"Vzz_1e21_V_per_m2": 2.8, "asymmetry": 0.24}, "C8": {"Vzz_1e21_V_per_m2": 2.29, "asymmetry": 0.5}, "C9": {"Vzz_1e21_V_per_m2": 3.73, "asymmetry": 0.44}, "C10": {"Vzz_1e21_V_per_m2": 3.09, "asymmetry": 0.09}, "C11": {"Vzz_1e21_V_per_m2": 2.74, "asymmetry": 0.15}, "C12": {"Vzz_1e21_V_per_m2": -2.76, "asymmetry": 0.53}, "C13": {"Vzz_1e21_V_per_m2": 2.46, "asymmetry": 0.26}, "C14": {"Vzz_1e21_V_per_m2": 3.13, "asymmetry": 0.14}, "C15": {"Vzz_1e21_V_per_m2": 2.3, "asymmetry": 0.52}, "C16": {"Vzz_1e21_V_per_m2": 2.47, "asymmetry": 0.2}, "C17": {"Vzz_1e21_V_per_m2": 0.87, "asymmetry": 0.75}, "C18": {"Vzz_1e21_V_per_m2": 2.46, "asymmetry": 0.2}, "C19": {"Vzz_1e21_V_per_m2": 2.98, "asymmetry": 0.06}, "O1": {"Vzz_1e21_V_per_m2": 12.3, "asymmetry": 0.73, "isotope": "17O", "quadrupole_coupling_size_MHz": 7.58, "highest_NQR_line_MHz": 2.1}, "O2": {"Vzz_1e21_V_per_m2": 19.6, "asymmetry": 0.7, "isotope": "17O", "quadrupole_coupling_size_MHz": 12.1, "highest_NQR_line_MHz": 3.37}}}, "ground_state": {"method": "r²SCAN+rVV10", "program": "dft", "energy_above_hull_meV_per_atom": 234, "magnetic_order": "ferromagnetic", "kind_of_order_is_decided_in_this_method": false}, "notes_on_the_results": {"notes": ["By Löwdin's projections, Cu's d orbitals hold 9.33 electrons, and dxy + dx²−y² − (dxz + dyz)/2 − dz² is +0.28, with z along the axis of Vzz. These counts move charge from anions to cations, so they compare only between sites with like neighbours, and to about 0.03 electron. A positive imbalance makes Vzz more positive, but uneven p orbitals, which aren't counted, often outweigh it.", "Where the asymmetry is near 1, Vzz's sign and axis say little.", "The remaining notes are on the crystal's structure and ground state.", "Its volume ends 5% smaller than in the measured structure from which it began. The calculation leaves out thermal and zero-point expansion.", "The magnetic order is undecided, since the lowest states are too close to rank with confidence. The spins lie 8.3 Å or more apart and hardly couple, so they would be paramagnetic at all but the lowest temperatures."]}, "run_times": {"this_property": ["r²SCAN+rVV10 single point with electric field gradients (77 atoms, 72 k-points, spin-polarised): 2.8 min on 16 vCPUs (Intel Xeon).", "r²SCAN+rVV10 single point (77 atoms, 72 k-points, spin-polarised): 3.4 min on 16 vCPUs (Intel Xeon).", "Together these used 99 vCPU-minutes."]}}